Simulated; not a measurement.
{"formula": "Mg2NiRh5B2", "space_group": "P4/mbm", "property": "dilute substitutional solute", "of": {"solute": "O", "on_the_site_of": "B"}, "method": {"name": "r²SCAN supercell, relaxed in a fixed cell and corrected for its strain", "program": "dft", "known_error": "In pure non-magnetic metals, plain r²SCAN missed 22 measured heats of solution by 0.13 eV on average and up to 0.5, 32 changes of volume by 0.6 Å³ and up to 3.8, with transition metals' the worst, and 18 bindings with a vacancy by 0.07 eV and up to 0.2, and all three heats at saturation were 0.3 to 0.7 eV too high; no compound was checked; no magnet was checked in this functional."}, "notes": ["One atom of O took the place of one of B in a ferromagnetic supercell of 80 atoms that repeats every 10.9 Å, and the atoms were relaxed in the fixed cell.", "The remaining notes are on the crystal's structure and ground state.", "r²SCAN can give a metal moments that are too large, or that the real one lacks, and can choose the wrong order."], "structure": {"cell": {"a": 9.284, "c": 2.889}, "sites": [["Mg", "4g", 0.1763, 0.6763, 0], ["Ni", "2a", 0, 0, 0], ["Rh", "2c", 0, 0.5, 0.5], ["Rh", "8j", 0.0708, 0.2142, 0.5], ["B", "4g", 0.3728, 0.8728, 0]], "relaxed_in": "r²SCAN", "starting_structure": "a calculated one from the Materials Cloud three-dimensional crystals database, as copied in the data set Massive Atomic Diversity"}, "values": {"replaces": "B", "heat_of_solution_from_its_element_eV": -0.11, "chemical_potential_of_the_replaced_atom_for_that_heat_from_its_element_eV": -1.38, "heat_of_solution_at_saturation_eV": 4.75, "change_of_volume_Å3_per_solute_atom": 3.0}, "ground_state": {"method": "r²SCAN", "program": "dft", "energy_above_hull_meV_per_atom": 0, "magnetic_order": "ferromagnetic"}, "notes_on_the_results": {"notes": ["Its heat of solution on B is −0.11 eV, counted from O₂ molecules, so dissolving it gives off heat. That is for the growth of the host that favours the solute most, with a chemical potential, counted from the element at 0 K, of −1.38 eV for B, in equilibrium with elemental Ni, solid Mg₃Rh₅B₂ from the Materials Project and solid MgRh₇ from Alexandria. At saturation the heat on B is 4.75 eV, with chemical potentials, counted from the elements at 0 K, of −4.43 eV for O and −0.96 eV for B, in equilibrium with elemental Rh, solid MgO from the Materials Project and solid Ni₄Rh from Alexandria. That heat depends on how stable solid Ni₄Rh really is, for which only a predicted structure was used. The higher the heat at saturation, the less dissolves there. The other elements' sites weren't calculated, and may be cheaper.", "Relaxing moves the nearest atoms: 6 Rh by 0.04 Å outwards on average. The O ends 0.94 Å off the site, and as nearest neighbours has 1 Mg at 1.90 Å and 4 Rh at 2.08 Å. By the cell's stress and the host's bulk modulus, each atom of O would swell the crystal by 3.0 Å³, or 24% of a mean atom's volume. The O has next to no moment. It changes the crystal's net moment by +0.15 μB.", "No site between the atoms was calculated. The cell was relaxed again after the O had been pushed 0.3 Å off its place, so that no symmetry could hold it. That gained no more than 0.02 eV. A lower form may still have been missed. Zero-point motion and the entropy of vibrations are left out."]}, "run_times": {"this_property": ["Choice of a supercell: 2 s on 16 vCPUs (Intel Xeon).", "r²SCAN single point, 4 runs (spin-polarised): from 32 s (20 atoms, 768 k-points) to 8.3 min (80 atoms, 192 k-points) on 16 vCPUs (AMD EPYC), summing to 10 min.", "r²SCAN single point (80 atoms, 192 k-points, spin-polarised): 25 min on 32 vCPUs (Intel Xeon).", "r²SCAN relaxation in a fixed cell, 4 runs (80 atoms, 3×3×3 k-mesh, spin-polarised): from 2.7 min (4 steps) to 16 min (7 steps) on 16 vCPUs (AMD EPYC), summing to 35 min.", "Together these used 25 vCPU-hours.", "Its runs, timed or not, include those on the perfect crystal, but not any shared ones behind its elements' energies and its competing phases."]}}